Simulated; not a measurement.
{"formula": "BaSe2", "space_group": "C2/c", "property": "point defect", "of": {"defect": "S on Se's site"}, "method": {"name": "r²SCAN+rVV10 supercell at one k-point, searched from several starting structures in PBEsol, corrected for its size, and set against HSE06's band edges", "program": "VASP 6.6.1, with our DFT code for the band edges and the permittivity, and pydefect 0.10.1 for the correction", "known_error": "This sort of defect wasn't checked systematically, but donors' levels deeper than 0.1 eV were 0.4 eV from measured ones on average, and anion vacancies' 0.6 eV, and localised holes were up to 0.8 eV too deep; formation energies were 0.5 eV off for Schottky and Frenkel pairs, nearly all in halides, and a like calculation of neutral oxygen vacancies was 0.8 eV off."}, "notes": ["Charges from +2 to −2 were calculated, in a supercell of 48 atoms whose images lie 9.9 Å apart. There, at one mean-value k-point, away from Γ, VASP relaxed 15 defect structures with PBEsol, and then, with r²SCAN+rVV10, the best at each charge that the defect held. A relaxation stops, often at its first step in the second functional, once it is predicted to gain under 4 meV more in the first or 8 meV in the second, and that gain is counted. One that runs out of steps may have up to 50 meV left. The size correction (after Kumagai and Oba) uses a static permittivity of 8.4 to 13.5 by axis."], "caution": "Some of these results are doubtful; see the notes after them.", "values": {"host_band_gap_eV": 1.64, "stable_charges": [1, 0], "further_charges_may_be_stable": true, "transition_levels": [{"charges": "+1/0", "above_valence_band_eV": 0.02, "below_conduction_band_eV": 1.62}], "formation_energy_with_fermi_level_at_valence_band_top_eV": {"+1": 0.1, "0": 0.13}, "formation_energy_with_fermi_level_in_mid_gap_eV": 0.13, "growth_for_these_energies": {"favours_the_defect": "most", "chemical_potentials_from_elements_at_0_K_eV": {"S": -0.24, "Se": -0.14}, "in_equilibrium_with": ["the phases into which the crystal would decompose, in its place", "solid BaSe from the Materials Project", "solid BaS from the Materials Project"]}, "unpaired_electrons": {"+1": 1, "0": 0}}, "structure": {"cell": {"a": 9.775, "b": 4.915, "c": 9.314, "beta": 117.87}, "sites": [["Ba", "4e", 0, 0.1279, 0.25], ["Se", "8f", 0.1567, 0.3711, 0.0271]], "relaxed_in": "r²SCAN+rVV10", "starting_structure": "a measured one from the Crystallography Open Database"}, "ground_state": {"method": "r²SCAN+rVV10", "program": "our DFT code", "energy_above_hull_meV_per_atom": 11, "magnetic_order": "none"}, "notes_on_the_results": {"notes": ["Aligned by the mean electrostatic potential, HSE06's valence-band top lies 0.34 eV below r²SCAN+rVV10's, and its conduction-band bottom 0.30 eV above r²SCAN+rVV10's, whose gap is 1.00 eV with the supercell's settings. Unless it is said below, a deep level stays put while those edges move, so its depth changes by that edge's shift.", "At the level (+1/0) the hole is localised on a bonded pair of Se that were 2.42 Å apart. Its energy is taken from the orbital that it empties, in the distorted cell with that orbital filled, since r²SCAN would spread it out, and moves with the valence-band top from r²SCAN to HSE06. In our tests holes that spread this far over their neighbours came out 0.2 to 0.3 eV too deep in a cell of the usual size.", "At a charge of 0, it has 1 Se at 2.27 Å, where Se had 1 Se at 2.42 Å. At a charge of −2, it has 1 Se at 2.28 Å, where Se had 1 Se at 2.42 Å. At a charge of +1 the defect has the localised hole. It is shared by two Se that were already bonded, and hold 27% and 24% of its orbital. Their bond shortens from 2.42 to 2.36 Å. The first Se's 4 bonds to Ba, of 3.27 to 3.37 Å, lengthen by between 0.05 and 0.12 Å.", "These energies put the crystal 11 meV per atom above its competing phases of other formulas, which is within the functional's error, so it is taken as level with them, which narrows the chemical potentials' range or fixes them.", "The following capture's numbers are only for information, and aren't settled, since the energy of one of its two charges isn't. At a charge of −2 the defect can capture a hole from the valence-band top, which frees 0.88 eV. Its luminescence isn't settled, since with the atoms held the charge of −1 didn't stay on the defect, so these numbers are only for information. The atoms then move, by 10.2 amu^½ Å in mass-weighted distance, and give 0.23 eV to phonons, so the emission peaks at 0.64 eV. Of that relaxation, 0.05 eV is the correction for the cell's size, mostly for the ions' polarisation beyond it. The motion and its forces are only those within the cell. By the forces that set off that motion, the phonons' mean energy is 10 meV, and so the Huang–Rhys factor is 23. That makes the band 0.12 eV wide at half its height in the cold, and 0.26 eV at 300 K. The two states' parabolas cross 0.44 eV up, which is the classical barrier to capture without light. Any error in HSE06's gap passes into these energies. This capture is at the level (−1/−2), 0.88 eV above the valence-band top and 0.76 eV below the conduction-band bottom. That isn't among the levels above, since the state at a charge of −1 misses being stable by 0.26 eV where it comes nearest. In that state, with one unpaired electron and 78% of the atoms' spin on five Se and one S, it has 1 Se at 2.35 Å, where Se had 1 Se at 2.42 Å.", "The last two electrons at a charge of −2 were also put into the perfect crystal, with their distortion, and relaxed as the defect was. Their level there is 1.16 eV above the valence-band top. The defect's own level can't be set directly against that, since its size correction puts the whole charge at the guest. With the guest and the pair corrected as two point charges instead, the defect binds each electron about as deeply as the perfect crystal does. The crystal may also hold a deeper pair of another kind, which wasn't sought.", "At a charge of −2 the last two electrons are bound hardly more deeply, if at all, than a pair that the perfect crystal holds by itself. So they may well be the host's, and that charge isn't counted. Whether a charge more negative than 0 is stable isn't known, since that turns on an energy that this method can't give.", "These numbers aren't settled, and are only for information. With the Fermi level at the valence-band top, the formation energy came out at 1.52 eV at a charge of −1 and 2.40 eV at −2. Counted from the valence-band top, the runs put the level (0/−2) at 1.14 eV.", "At a charge of +1 the hole is no deeper than so loose a carrier can come out too deep, so it may not be localised at all. The level (+1/0) lies so near the valence-band top that the charge +1 may not be stable. An electron that might trap itself beside it wasn't sought. Only the nearest neighbours are listed, so longer bonds may be left out.", "The remaining notes are on the crystal's structure and ground state.", "At its size, the gap in r²SCAN+rVV10 is typically 20 to 40% too narrow, by our tests, and can be under half the real one."]}, "run_times": {"this_property": ["Our DFT code, r²SCAN single point, 2 runs (6 atoms): 7 s (60 k-points) and 14 s (240 k-points) on 4 vCPUs (AMD EPYC).", "Our DFT code, r²SCAN single point with band energies, 5 runs (6 atoms): from 6 s (60 k-points, bands at 15 k-points) to 15 s (60 k-points, bands at 103 k-points) on 4 vCPUs (AMD EPYC), summing to 53 s.", "Our DFT code, HSE06 single point with band energies (6 atoms, 81 k-points, bands at 7 k-points): 2.0 min on 16 vCPUs (AMD EPYC).", "Our DFT code, r²SCAN DFPT Γ-point phonons, permittivity and Born charges with their ground state (6 atoms, 120 k-points, 800-point k-mesh for the density and further k-points of its own for the field's response): 2.3 min on 16 vCPUs (AMD EPYC).", "pydefect, finite-size charge corrections, 30 runs: 2 to 5 s each on 4 vCPUs, summing to 87 s.", "Its runs, timed or not, include those on the perfect crystal, and any on an element, but not those behind its hull of competing phases."]}}